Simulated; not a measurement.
{"formula": "AsBr5Cl6", "space_group": "P-1", "property": "Bader charges", "method": {"name": "r²SCAN+rVV10, with Bader's analysis of the density", "program": "our DFT code", "known_error": "In our tests on over 100 crystals, our DFT code's and VASP's mean charges of an element differed by 0.01 e in the median, and by about 0.3 e at most, in perchlorates, where our DFT code's match a calculation with all the electrons."}, "notes": ["Sites are numbered by element in the order of the structure's list, and are given only where an element's atoms differ by 0.05 e or more.", "A Bader charge is not an oxidation state: in a salt it's usually smaller, and in an alloy it also counts how the atoms share the space.", "Our own script averages the atoms' charges, and gives any maximum of the density on a bond between two like atoms of a non-metal or metalloid to those atoms.", "The remaining notes are on the crystal's structure and ground state.", "The gap of a halide in r²SCAN+rVV10 is typically 25 to 35% too narrow, by our tests."], "values": {"mean_charges_e": {"As": 1.83, "Br": 0.09, "Cl": -0.38}, "charges_of_unlike_sites_e": {"Cl1": -0.4, "Cl2": -0.34, "Cl3": -0.41}, "mean_basin_volumes_Å3": {"As": 9.8, "Br": 31.3, "Cl": 29.0}}, "structure": {"cell": {"a": 7.101, "b": 7.249, "c": 7.891, "alpha": 87.17, "beta": 58.1, "gamma": 85.48}, "sites": [["As", "1a", 0, 0, 0], ["Br", "1h", 0.5, 0.5, 0.5], ["Br", "2i", 0.1742, 0.3324, 0.2823], ["Br", "2i", 0.3861, 0.5911, 0.2507], ["Cl", "2i", -0.0275, 0.3006, 0.9401], ["Cl", "2i", 0.0524, 0.9408, 0.6856], ["Cl", "2i", 0.3694, 0.0085, 0.8509]], "relaxed_in": "r²SCAN+rVV10", "starting_structure": "a calculated one from the Alexandria database"}, "ground_state": {"method": "r²SCAN+rVV10", "program": "our DFT code", "energy_above_hull_meV_per_atom": 39, "magnetic_order": "none"}, "run_times": {"this_property": ["Our DFT code, r²SCAN+rVV10 single point with Bader charges (12 atoms, 120 k-points): 18 s on 16 vCPUs (Intel Xeon)."]}}